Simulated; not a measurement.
{"formula": "Ba2Ga3Al4Si", "space_group": "P-4m2", "property": "Bader charges", "method": {"name": "r²SCAN, with Bader's analysis of the density", "program": "our DFT code", "known_error": "In our tests on over 100 crystals, our DFT code's and VASP's mean charges of an element differed by 0.01 e in the median, and by about 0.3 e at most, in perchlorates, where our DFT code's match a calculation with all the electrons."}, "notes": ["Sites are numbered by element in the order of the structure's list, and are given only where an element's atoms differ by 0.05 e or more.", "A Bader charge is not an oxidation state: in a salt it's usually smaller, and in an alloy it also counts how the atoms share the space.", "Our own script averages the atoms' charges, and gives any maximum of the density on a bond between two like atoms of a non-metal or metalloid to those atoms.", "Electrons between the atoms, as in an electride, count as an atom's unless the density has a maximum there."], "values": {"mean_charges_e": {"Ba": 1.19, "Ga": -1.45, "Al": 0.9, "Si": -1.6}, "charges_of_unlike_sites_e": {"Ga1": -1.14, "Ga2": -1.61, "Al1": 0.7, "Al2": 0.7, "Al3": 1.09}, "mean_basin_volumes_Å3": {"Ba": 25.9, "Ga": 28.3, "Al": 14.8, "Si": 28.9}}, "structure": {"cell": {"a": 4.568, "c": 10.775}, "sites": [["Ba", "2g", 0, 0.5, 0.2454], ["Ga", "1a", 0, 0, 0], ["Ga", "2g", 0, 0.5, 0.632], ["Al", "1c", 0.5, 0.5, 0.5], ["Al", "1d", 0, 0, 0.5], ["Al", "2g", 0, 0.5, 0.8781], ["Si", "1b", 0.5, 0.5, 0]], "relaxed_in": "r²SCAN", "starting_structure": "a calculated one from the Alexandria database"}, "ground_state": {"method": "r²SCAN", "program": "our DFT code", "energy_above_hull_meV_per_atom": 40, "magnetic_order": "none"}, "run_times": {"this_property": ["Our DFT code, r²SCAN single point with Bader charges (10 atoms, 384 k-points): 40 s on 4 vCPUs (Intel Xeon)."]}}